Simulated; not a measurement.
{"formula": "NH4TiOF3", "space_group": "Pma2", "property": "effective masses", "method": {"name": "r²SCAN+rVV10 without spin–orbit coupling or phonons, as the bare bands' conductivity masses, averaged over each edge's carriers at 300 K", "program": "The DFT code and BoltzTraP2 26.3.1", "known_error": "In our tests against HSE06 with spin–orbit coupling, r²SCAN's mean masses were 8% off for the electrons of 12 semiconductors and 13% off for the holes of nine, which were mostly too light."}, "notes": ["The layers lie in the ac plane.", "A carrier's mass is the harmonic mean over directions.", "The distance to the next band is the least at one k-point, among the states within 0.1 eV of the edge.", "Values are capped at 50 mₑ. A heavier mass is only rough, and the interpolation's noise can make it far too light.", "Coordinates of k are in the reciprocal axes of the conventional cell.", "The remaining notes are on the crystal's structure and ground state.", "In a wide-gap oxide of Ti, V, Nb, Ta, Mo or W, the gap in r²SCAN+rVV10 is typically 0 to 15% below the measured edge of absorption, by our tests."], "values": {"electron_mass_mₑ": 2.0, "electron_masses_by_direction_mₑ": {"along c": 1.3, "along a": 1.4, "along b": "over 50"}, "electron_mass_within_layers_mₑ": 1.4, "electron_density_of_states_mass_mₑ": 4.8, "effective_density_of_conduction_states_at_300_K_per_cm3": 2.6e+20, "conduction_bottom_at": "Γ", "distance_to_the_next_conduction_band_eV": 0.22, "hole_mass_mₑ": 2.2, "hole_masses_by_direction_mₑ": {"along a": 0.97, "along c": 2.8, "along b": "over 50"}, "hole_mass_within_layers_mₑ": 1.4, "hole_density_of_states_mass_mₑ": 6.1, "effective_density_of_valence_states_at_300_K_per_cm3": 3.8e+20, "valence_top_at": "near k = (0.11, 0.5, 0.02)", "distance_to_the_next_valence_band_eV": 0.02}, "structure": {"cell": {"a": 7.245, "b": 6.237, "c": 3.904}, "sites": [["N", "2c", 0.25, 0.4238, 0], ["H", "2c", 0.25, 0.291, 0.1622], ["H", "2c", 0.25, 0.5604, 0.1455], ["H", "4d", 0.1369, 0.4195, 0.8425], ["Ti", "2a", 0, 0, 0.4992], ["O", "2c", 0.25, 0.07, 0.4602], ["F", "2a", 0, 0, 0.9923], ["F", "4d", 0.0534, 0.705, 0.52]], "relaxed_in": "r²SCAN+rVV10", "starting_structure": "a calculated one from the Open Quantum Materials Database"}, "ground_state": {"method": "r²SCAN+rVV10", "program": "dft", "energy_above_hull_meV_per_atom": 44, "magnetic_order": "none"}, "notes_on_the_results": {"notes": ["Electrons, whose edge lies at Γ: 1.28 mₑ along c, 1.45 along a and over 4900 along b, with a harmonic mean of 2.04. Within the layers the mass runs from 1.28 mₑ along c to 1.45 along a, with a harmonic mean of 1.36. Their density-of-states mass, with all bands and valleys, is 4.81 mₑ. At the edge's own wavevector, the next band lies 0.37 eV higher. Among the states within 0.1 eV of the edge, that vertical distance falls to about 0.22 eV.", "Holes, whose edge lies at a point near k = (0.11, 0.5, 0.02): 0.97 mₑ along a, 2.82 along c and over 140 along b, with a harmonic mean of 2.15. Within the layers the mass runs from 0.97 mₑ along a to 2.82 along c, with a harmonic mean of 1.44. Their density-of-states mass, with all bands and valleys, is 6.11 mₑ. At the edge's own wavevector, the next band lies 0.24 eV lower. Among the states within 0.1 eV of the edge, that vertical distance falls to about 0.02 eV."]}, "run_times": {"this_property": ["r²SCAN+rVV10 single point with band energies, 6 runs (20 atoms, 54 k-points): from 9 s (bands at 69 k-points) to 21 s (bands at 264 k-points) on 16 vCPUs (AMD EPYC), summing to 88 s.", "r²SCAN+rVV10 single point with band energies (20 atoms, 54 k-points, bands at 2 k-points): 10 s on 4 vCPUs (AMD EPYC).", "BoltzTraP2, band interpolation and Boltzmann transport (20 atoms, 7 bands, 660 irreducible k-points): 28 s on 4 vCPUs (AMD EPYC).", "Together these used 26 vCPU-minutes."]}}